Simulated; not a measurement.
{"formula": "Sc2Mn3Co", "space_group": "Cmcm", "property": "magnetic ground state among collinear orders", "method": {"name": "r²SCAN", "program": "dft", "known_error": "On metals of V to Ni other than oxides and halides in our tests, it told rightly whether a magnet has a net moment or is an antiferromagnet in 82 of 96, made strong magnets' net moments 14% too large on average, and gave moments to 13 of 22 that have no magnetic order. Its competing phases and elements may have used any of our builds. Put on one zero, their energies agreed within 0.13 meV per atom in nine of ten, but about one magnetic run in fifty ended in another state."}, "notes": ["The moments are spins alone, and a site's is that within a sphere whose radius is about 0.4 of its atom's shortest bond.", "A label such as Mn2 counts that element's sites, in the structure's order.", "Moments that are too large can reverse the polarisation's sign, as they do in iron.", "r²SCAN puts the magnetic metals Cr, Fe and Co too low in energy beside many of their compounds, so one that has been made can seem unstable, most of all where that element is among its competing phases.", "In our tests r²SCAN made most magnetic metals' net moments too large, a few by over half. A weak moment can be several times too large, and even a large one may not be real.", "r²SCAN's large moments on Mn made several metals' volumes over 5% too large in our tests."], "caution": "Some of these results are doubtful; see the notes after them.", "values": {"magnetic_order": "ferrimagnetic", "kind_of_order_is_decided_in_this_method": false, "net_moment_μB_per_formula_unit": 2.45, "magnetisation_T": 0.3, "site_moments_μB": {"Sc": -0.33, "Mn2": 3.14, "Mn1": -3.43, "Co": 0.85}, "spin_polarisation_at_fermi_level_percent": -15, "list_of_orders": [{"order": "spins opposed in none of the Co–Mn pairs at 2.52 Å, 2/3 of the Mn–Mn pairs at 2.67 Å and none at 4.29 Å (1.6 μB on Co)", "energy_meV_per_magnetic_atom": -68}, {"order": "the ground state's order (spins opposed in 1/3 of the Co–Mn pairs at 2.52 Å, 2/3 of the Mn–Mn pairs at 2.67 Å and 2/3 at 4.29 Å)", "energy_meV_per_magnetic_atom": -51}, {"order": "spins opposed in 1/3 of the Co–Mn pairs at 2.52 Å, 2/3 of the Mn–Mn pairs at 2.67 Å and 1/3 at 4.29 Å (1.3 μB on Co)", "energy_meV_per_magnetic_atom": -40}, {"order": "parallel spins on Mn and Co with Sc opposed (1.5 μB on Co)", "energy_meV_per_magnetic_atom": 0}]}, "structure": {"cell": {"a": 5.262, "b": 8.579, "c": 8.326}, "sites": [["Sc", "8f", 0, 0.3337, 0.0614], ["Mn", "4c", 0, 0.8277, 0.25], ["Mn", "8g", 0.2458, 0.079, 0.25], ["Co", "4a", 0, 0, 0]], "relaxed_in": "r²SCAN", "starting_structure": "a calculated one from the Open Quantum Materials Database"}, "ground_state": {"method": "r²SCAN", "program": "dft", "energy_above_hull_meV_per_atom": 33}, "notes_on_the_results": {"notes": ["By their coarse meshes of k-points, the list's energies can be several meV off.", "The polarisation is averaged over about 0.1 eV, and is negative since it favours the minority spin.", "The crystal's relaxation began in space group P6_3/mmc with 12 atoms in the primitive cell, and didn't keep that symmetry.", "The magnetic order is undecided, since the runs disagree on how the lowest states rank. One of them has opposed spins and no net moment, and the values are for another. Spins are opposed in all of the Mn1–Mn2 pairs at 2.52 Å and in none of the Co–Mn2 pairs at 2.54 Å.", "This is the lowest state found from 30 collinear starts. The list's distances and energies, per Mn or Co atom, are from rougher runs with fewer k-points, on the structure relaxed from parallel spins. With the two compared states relaxed and with the full k-points, this state lies 99 meV per Mn or Co atom below the state whose large Mn and Co spins are parallel. The order that is lowest in the list was relaxed too, and ended clearly higher. The list leaves out further states, from −30 up.", "By our own fit to the orders' energies, the couplings compete. So a non-collinear order, which this search leaves out, may be lower."]}}